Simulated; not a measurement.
{"material": "amorphous SiO₂/largely crystalline HfO₂ with an oxide layer of 75% Ag and 25% C", "family": "dipole layers between amorphous silica and largely crystalline hafnia", "design": {"dopant": "C", "codopant": "Ag", "share": 75}, "added_cations_1e14_per_cm2": {"Ag": 5.44, "C": 1.81}, "method": "Learned potentials made this structure. NEP89 quenched the two films, and PET-MAD relaxed them, and then, with every mass set to 25 u, melted the middle of the stack at 5000 K, held it at 3200 K for 4.5 ps, cooled it to 1400 K in 9 ps and then to 100 K, and relaxed it. r²SCAN at 500 eV (PAW, Γ point, dipole correction) then relaxed it for up to 12 steps, towards 0.12 eV/Å. Atoms tagged 0 stayed where the potentials put them, and those tagged 2 moved as one body. The undoped stacks' and crystalline oxides' values were calculated beforehand in the DFT code, with the same PAW files. A threshold shift is the vacuum step of a blank, which is the same stack with a layer of HfO₂, less this stack's. In trials with C alone, no chain of bonds joined the silica to the hafnia in 12 of 16 cells. The shift of such a cell is that of two separate faces with the oxide between them, and not of a bonded gate stack. About half of the carbon was free CO₂.", "check_against_measurements": "This method missed its check: for six elements, differences between mean shifts were 0.32 V off, where 0.25 was allowed and predicting no change gives 0.44. That supports a large change's direction, and not its size. The other quantities are unchecked. No measured shift was compared for Ag. No measured shift was compared for C.", "limits": "There is no silicon channel, gate metal or fixed charge, and the layer was put at the interface by hand. The potentials have no explicit long-range electrostatics. PET-MAD's energies favour large dipoles more than r²SCAN's do, so it probably exaggerates differences between layers. The slab's free faces can set its gap. The melt's height is fixed by an assumed volume for each oxide, which the added thickness mostly repeats.", "note": "This is one small glass. Its step scatters from glass to glass by 0.6 to 1.2 V, depending on the layer, so only the mean of many is a prediction. A state's shares are as the DFT code divides it among the atoms, and another division would give other shares.", "zero_of_the_shifts": "The blank only adds HfO₂ to HfO₂, which should shift nothing, yet its vacuum step lies 0.26 ± 0.05 V from that of the stack with no layer, for an unknown cause. So the zero of these shifts is unsure by about that much, and those from the blank were mostly more negative than the measured ones.", "threshold_shift_of_all_cells_V": {"mean": -0.906, "standard_error": 0.093, "cells": 125, "mean_from_the_stack_with_no_layer": -0.631}, "r2SCAN": {"vacuum_step_hafnia_less_silica_eV": -0.714, "slab_gap_eV": 2.8, "highest_filled_state_shares": {"Si": 0.02, "O": 0.33, "Hf": 0.0, "Ag": 0.64, "C": 0.0}, "lowest_empty_state_shares": {"Si": 0.04, "O": 0.45, "Hf": 0.06, "Ag": 0.44, "C": 0.01}, "threshold_shift_V": -0.248, "largest_force_left_eV_per_angstrom": 2.493, "dopants": {"Ag": {"effective_coordination_number": 3.25, "oxygen_bond_angstrom": 2.344, "share_of_its_oxygens_on_Si": 0.44, "share_of_its_oxygens_on_Hf": 0.56}, "C": {"effective_coordination_number": 2.49, "oxygen_bond_angstrom": 1.22, "share_of_its_oxygens_on_Si": 0.0, "share_of_its_oxygens_on_Hf": 0.6}}, "Si_O_Si_bridges": 43, "oxygens_on_one_Si": 9, "O_O_bonds": 0}, "structure_from_the_learned_potentials": {"cell_angstrom": [10.5, 10.5, 29.0], "elements": "Si O Si O O Si Si O Si O O O O Si O Si O O O O Si O Si O O Si Si Si O O O O Si O O Si O O O Si O O O Si O Si O O O O O O O Si Si O O O O O O O Si Si Si O Si O O Si O O Hf Hf Hf Hf Hf O O O Hf Hf O Hf Hf O O O O O O Hf O O O O O O Hf Hf O Hf O O O O O O Hf O O O Hf O Hf O Hf Hf O O O O O Hf O Hf O O O O O Hf Hf O Hf Hf O O O O O O O O O Ag Ag C O Ag Ag Ag C O O O Ag O O", "tags": "111100101001000000000101111000010101001010100010101100110001111111110011222122222111221121121212111112121112121222121121221212121221122121112122111111111111111", "positions_angstrom": [[7.231, 4.822, 9.086], [5.06, 3.15, 12.09], [0.977, 1.981, 16.29], [0.375, 1.546, 14.842], [0.617, 8.298, 5.811], [5.634, 7.336, 8.491], [6.199, 4.111, 11.521], [6.863, 6.361, 8.941], [9.278, 1.841, 14.577], [8.092, 10.269, 7.887], [0.619, 5.64, 5.946], [5.06, 7.634, 9.988], [3.835, 1.949, 5.32], [0.667, 4.243, 6.776], [4.625, 6.351, 7.665], [8.202, 0.136, 6.292], [4.425, 3.103, 7.562], [7.179, 9.641, 5.48], [0.771, 4.534, 8.375], [8.822, 2.155, 8.521], [4.677, 1.736, 8.4], [6.078, 4.021, 9.896], [8.435, 2.931, 7.154], [2.287, 9.307, 10.072], [6.321, 5.731, 11.758], [2.682, 5.393, 11.508], [3.711, 2.487, 11.404], [1.352, 7.004, 6.406], [7.817, 1.752, 6.169], [5.42, 7.312, 5.319], [9.778, 3.491, 6.454], [9.152, 1.213, 12.997], [3.579, 0.453, 5.963], [7.605, 3.506, 12.048], [2.006, 3.444, 6.344], [5.289, 7.005, 11.524], [9.753, 10.49, 5.812], [1.272, 7.04, 8.04], [3.935, 6.256, 12.02], [5.799, 8.831, 5.885], [2.361, 1.114, 16.364], [2.869, 7.014, 5.858], [3.224, 1.2, 12.2], [7.788, 0.97, 8.935], [6.238, 1.427, 8.724], [0.658, 9.84, 6.308], [8.61, 4.685, 9.91], [2.009, 0.063, 5.754], [0.053, 6.508, 10.244], [0.725, 9.852, 7.917], [8.093, 0.744, 10.529], [9.188, 3.449, 15.1], [3.978, 0.544, 7.541], [3.627, 3.347, 6.166], [10.495, 6.468, 11.887], [0.062, 0.284, 10.519], [5.976, 8.555, 7.478], [4.214, 4.76, 5.567], [7.401, 4.099, 7.677], [1.478, 6.026, 12.385], [10.002, 7.841, 12.553], [3.943, 1.99, 9.846], [8.969, 4.045, 11.35], [1.117, 5.922, 9.169], [9.436, 1.223, 11.366], [2.7, 3.773, 11.586], [1.034, 9.978, 9.516], [9.562, 5.196, 12.293], [4.566, 9.791, 5.402], [4.319, 6.324, 6.062], [9.923, 2.754, 11.12], [2.51, 5.711, 9.932], [6.884, 4.336, 22.149], [9.471, 2.582, 23.248], [4.221, 9.585, 23.241], [5.438, 9.675, 19.463], [9.474, 9.582, 23.245], [8.324, 0.836, 23.673], [5.475, 6.083, 21.665], [2.753, 6.084, 21.86], [1.637, 4.336, 22.152], [7.966, 7.852, 18.13], [6.765, 7.865, 19.944], [5.443, 6.246, 19.559], [9.47, 6.081, 23.247], [5.515, 4.338, 23.624], [1.435, 9.402, 18.144], [6.282, 6.625, 17.73], [0.265, 7.837, 23.614], [10.343, 1.641, 17.423], [1.243, 3.592, 16.412], [1.638, 7.836, 22.144], [4.223, 7.985, 19.89], [8.323, 4.336, 23.676], [9.857, 4.223, 18.477], [0.264, 4.331, 23.622], [3.654, 5.921, 18.728], [1.374, 0.655, 19.994], [10.444, 9.526, 19.498], [2.681, 0.524, 18.304], [9.298, 9.377, 17.764], [6.886, 7.83, 22.146], [5.732, 8.25, 12.419], [2.75, 2.587, 21.864], [2.468, 7.538, 15.688], [4.436, 3.473, 18.158], [3.007, 5.426, 16.052], [0.226, 2.578, 21.666], [5.72, 2.534, 19.423], [8.005, 6.081, 21.854], [9.374, 7.605, 19.577], [5.472, 2.593, 21.664], [6.888, 0.835, 22.146], [2.75, 9.586, 21.852], [0.22, 2.461, 19.447], [5.514, 0.837, 23.613], [8.298, 0.715, 17.635], [10.023, 4.815, 16.406], [8.324, 7.828, 23.673], [6.409, 4.428, 20.0], [8.0, 2.587, 21.859], [3.074, 7.839, 23.671], [9.369, 0.849, 19.505], [4.221, 2.587, 23.25], [2.015, 2.489, 18.545], [1.635, 0.835, 22.146], [3.955, 9.404, 17.889], [3.074, 0.834, 23.672], [4.297, 0.942, 19.396], [0.223, 9.586, 21.66], [5.515, 7.836, 23.617], [2.737, 7.793, 18.521], [2.672, 4.322, 17.95], [3.074, 4.338, 23.681], [4.223, 6.086, 23.25], [0.113, 5.957, 19.524], [5.473, 9.581, 21.657], [0.923, 5.976, 15.32], [6.666, 0.777, 20.089], [7.128, 2.332, 17.986], [0.23, 6.08, 21.667], [6.832, 9.669, 17.934], [0.264, 0.83, 23.62], [7.997, 9.582, 21.864], [1.264, 6.14, 17.943], [0.887, 8.379, 14.206], [2.915, 0.989, 14.252], [2.126, 6.285, 15.685], [8.89, 6.346, 17.002], [7.882, 8.161, 12.546], [3.979, 9.644, 11.635], [7.102, 4.467, 17.339], [6.082, 10.04, 14.673], [1.393, 7.737, 20.042], [6.387, 9.031, 15.165], [1.396, 4.375, 20.027], [4.769, 7.356, 16.239], [5.735, 0.532, 14.192], [8.364, 0.974, 15.598]]}, "structure_after_r2SCAN": {"cell_angstrom": [10.5, 10.5, 29.0], "elements": "Si O Si O O Si Si O Si O O O O Si O Si O O O O Si O Si O O Si Si Si O O O O Si O O Si O O O Si O O O Si O Si O O O O O O O Si Si O O O O O O O Si Si Si O Si O O Si O O Hf Hf Hf Hf Hf O O O Hf Hf O Hf Hf O O O O O O Hf O O O O O O Hf Hf O Hf O O O O O O Hf O O O Hf O Hf O Hf Hf O O O O O Hf O Hf O O O O O Hf Hf O Hf Hf O O O O O O O O O Ag Ag C O Ag Ag Ag C O O O Ag O O", "tags": "111100101001000000000101111000010101001010100010101100110001111111110011222122222111221121121212111112121112121222121121221212121221122121112122111111111111111", "positions_angstrom": [[7.254, 4.811, 9.106], [5.048, 3.182, 12.11], [1.482, -0.026, 15.627], [0.708, -0.268, 14.229], [0.617, 8.298, 5.811], [5.634, 7.336, 8.491], [6.212, 4.112, 11.536], [6.863, 6.361, 8.941], [9.625, 0.159, 14.299], [8.092, 10.269, 7.887], [0.619, 5.64, 5.946], [5.05, 7.622, 9.968], [3.835, 1.949, 5.32], [0.667, 4.243, 6.776], [4.625, 6.351, 7.665], [8.202, 0.136, 6.292], [4.425, 3.103, 7.562], [7.179, 9.641, 5.48], [0.771, 4.534, 8.375], [8.822, 2.155, 8.521], [4.677, 1.736, 8.4], [6.084, 4.03, 9.912], [8.435, 2.931, 7.154], [2.533, 9.372, 9.907], [6.371, 5.73, 11.769], [2.718, 5.422, 11.484], [3.708, 2.516, 11.397], [1.352, 7.004, 6.406], [7.817, 1.752, 6.169], [5.42, 7.312, 5.319], [9.778, 3.491, 6.454], [9.171, 0.229, 12.717], [3.579, 0.453, 5.963], [7.58, 3.449, 12.096], [2.006, 3.444, 6.344], [5.335, 7.002, 11.498], [9.753, 10.49, 5.812], [1.272, 7.04, 8.04], [4.002, 6.23, 11.994], [5.799, 8.831, 5.885], [2.84, -0.924, 15.659], [2.869, 7.014, 5.858], [3.191, 1.248, 12.178], [7.788, 0.97, 8.935], [6.238, 1.427, 8.724], [0.658, 9.84, 6.308], [8.611, 4.53, 9.955], [2.009, 0.063, 5.754], [0.032, 6.446, 10.284], [0.725, 9.852, 7.917], [8.049, 0.56, 10.455], [9.609, 1.691, 14.923], [3.978, 0.544, 7.541], [3.627, 3.347, 6.166], [10.506, 6.276, 11.934], [0.1, 0.044, 10.407], [5.976, 8.555, 7.478], [4.214, 4.76, 5.567], [7.401, 4.099, 7.677], [1.556, 6.072, 12.383], [9.895, 7.418, 12.834], [3.962, 2.001, 9.842], [8.985, 3.801, 11.368], [1.105, 5.922, 9.183], [9.44, 0.836, 11.254], [2.713, 3.807, 11.516], [1.161, 9.867, 9.455], [9.826, 4.826, 12.239], [4.566, 9.791, 5.402], [4.319, 6.324, 6.062], [9.809, 2.408, 11.25], [2.518, 5.767, 9.916], [7.589, 2.243, 21.428], [10.176, 0.49, 22.527], [4.926, 7.492, 22.519], [6.062, 7.598, 18.755], [10.178, 7.49, 22.524], [9.029, -1.256, 22.952], [6.18, 3.991, 20.944], [3.458, 3.992, 21.139], [2.342, 2.243, 21.431], [8.643, 5.829, 17.461], [7.435, 5.77, 19.249], [6.128, 4.156, 18.848], [10.175, 3.989, 22.526], [6.22, 2.246, 22.903], [2.08, 7.333, 17.381], [7.112, 4.43, 17.082], [0.97, 5.745, 22.893], [10.922, -0.378, 16.825], [1.835, 1.568, 15.796], [2.342, 5.744, 21.423], [4.907, 5.879, 19.114], [9.028, 2.243, 22.955], [10.466, 2.283, 17.891], [0.969, 2.238, 22.9], [4.357, 3.83, 17.939], [2.076, -1.44, 19.274], [11.147, 7.475, 18.812], [3.326, -1.527, 17.578], [9.965, 7.392, 17.082], [7.591, 5.738, 21.424], [5.782, 8.296, 12.307], [3.455, 0.495, 21.143], [3.244, 5.43, 15.441], [5.085, 1.322, 17.367], [3.722, 3.251, 15.24], [0.931, 0.485, 20.945], [6.34, 0.475, 18.722], [8.71, 3.989, 21.133], [10.074, 5.576, 18.889], [6.177, 0.501, 20.943], [7.593, -1.257, 21.425], [3.455, 7.494, 21.131], [0.887, 0.447, 18.76], [6.218, -1.256, 22.892], [8.851, -1.315, 17.196], [10.792, 3.041, 15.859], [9.029, 5.736, 22.952], [7.041, 2.336, 19.307], [8.705, 0.495, 21.138], [3.779, 5.747, 22.95], [10.06, -1.219, 18.932], [4.926, 0.494, 22.529], [2.67, 0.428, 17.875], [2.34, -1.257, 21.425], [4.607, 7.378, 17.199], [3.779, -1.259, 22.95], [4.946, -1.134, 18.72], [0.928, 7.494, 20.939], [6.22, 5.743, 22.896], [3.437, 5.728, 17.703], [3.354, 2.224, 17.226], [3.778, 2.246, 22.96], [4.928, 3.994, 22.529], [0.802, 3.925, 18.885], [6.178, 7.489, 20.936], [1.711, 4.017, 14.597], [7.377, -1.305, 19.313], [7.771, 0.373, 17.362], [0.935, 3.988, 20.946], [7.474, 7.578, 17.258], [0.969, -1.262, 22.899], [8.702, 7.49, 21.142], [1.891, 4.001, 17.219], [0.48, 6.825, 15.001], [3.809, 0.313, 13.991], [2.881, 4.229, 15.059], [9.699, 4.617, 16.212], [7.928, 8.127, 12.574], [4.208, 9.756, 11.405], [7.699, 2.367, 16.347], [5.963, 8.119, 14.849], [2.121, 5.658, 19.296], [6.283, 7.014, 14.911], [2.113, 2.322, 19.316], [5.617, 4.673, 15.417], [5.66, -1.285, 14.848], [8.795, -0.925, 15.146]]}, "run_times": ["melt and quench of 2 cells with the learned potential PET-MAD, 64 runs (159 atoms): 2,135 to 7,452 s each on 4 vCPUs (AMD EPYC, Intel Xeon).", "r²SCAN relaxation, 126 runs (159 atoms): 114 to 886 s each on 16 vCPUs (AMD EPYC, Intel Xeon).", "HSE06 single point, 4 runs (159 atoms): 567 to 666 s each on 16 vCPUs (AMD EPYC, Intel Xeon)."]}